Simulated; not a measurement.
{"series": "Knocking Ru, kicked with any ligands of its own, off bare Ru(0001), along the normal, after a modification (6 in the cell, or 7.9 per nm²)", "what_changes": "the modifier, and with it the site", "about": "These values are gathered from the members' own records, and the series may have further members that aren't given here. A pair of members is compared in the methods that have both. The methods disagree on it if two put it in opposite orders, each by more than any stated margin, and it's otherwise too close to tell if one is within that margin. Signs are counted likewise. A percentage is null where the mean size is within the margin. Agreement between methods doesn't show that they're right.", "quantities": [{"quantity": "the frozen removal energy, in eV", "methods_and_checks": ["In VASP, on few k-points. The energy to take the kicked atoms far away with every atom frozen, theirs and the slab's, as single points on the r²SCAN structure. The slab and the free atoms are each neutral, and each the lowest that a few starting spins led to. The other methods start from r²SCAN's electronic states, and only rVV10 has long-range dispersion. Nothing relaxes, so it's more than a desorption energy. It can't be measured."], "members": [{"member": "added Cl: Ru from atom 36, with 12 bonds to Cl and Ru", "r²SCAN": 7.57, "r²SCAN+rVV10": 8.04, "PBEsol": 9.37, "RPBE": 6.9}, {"member": "added O: Ru from atom 33, with 11 bonds to O and Ru", "r²SCAN": 8.91, "r²SCAN+rVV10": 9.35, "PBEsol": 10.6, "RPBE": 8.0}], "agreement": {"margin": 0.1, "all methods": {"on_each_member's_sign": {"agree": 2, "disagree": 0}, "on_each_pair's_order": {"agree": 1, "disagree": 0}}, "r²SCAN+rVV10 against r²SCAN": {"on_each_member's_sign": {"agree": 2, "disagree": 0}, "on_each_pair's_order": {"agree": 1, "disagree": 0}, "mean_difference": 0.455, "mean_absolute_difference_as_percent_of_the_mean_size": 5.5, "mean_absolute_difference_in_changes_between_members_as_percent_of_their_mean_size": 2.2}, "PBEsol against r²SCAN": {"on_each_member's_sign": {"agree": 2, "disagree": 0}, "on_each_pair's_order": {"agree": 1, "disagree": 0}, "mean_difference": 1.74, "mean_absolute_difference_as_percent_of_the_mean_size": 21.2, "mean_absolute_difference_in_changes_between_members_as_percent_of_their_mean_size": 8.2}, "RPBE against r²SCAN": {"on_each_member's_sign": {"agree": 2, "disagree": 0}, "on_each_pair's_order": {"agree": 1, "disagree": 0}, "mean_difference": -0.79, "mean_absolute_difference_as_percent_of_the_mean_size": 9.6, "mean_absolute_difference_in_changes_between_members_as_percent_of_their_mean_size": 17.9}}}]}